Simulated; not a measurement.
{"formula": "Li4GeO4", "space_group": "Cmcm", "property": "point defect", "of": {"defect": "Mg on Li's site", "site": ["Li", "8e", 0.1612, 0, 0]}, "method": {"name": "HSE06 supercell at one k-point, with the atoms held where r²SCAN left them after a search in PBEsol, and corrected for its size", "program": "VASP 6.6.1, with our DFT code for the band gap and the permittivities, and pydefect 0.10.1 for the correction"}, "notes": ["Charges from +1 to −1 were calculated, in a supercell of 72 atoms whose images lie 9.5 Å apart. There, at one mean-value k-point, away from Γ, VASP relaxed twelve defect structures with PBEsol, and then, with r²SCAN, the best at each charge that the defect held. A relaxation stops, often at its first step in the second functional, once it is predicted to gain under 4 meV more in the first or 8 meV in the second, and that gain is counted. One that runs out of steps may have up to 50 meV left. The size correction (after Kumagai and Oba) uses a static permittivity of 6.5 to 7.4 by axis. Of two sites it is on the one that is lowest at a charge of +1, by 0.12 eV in PBEsol. Its other charges were started only there, and on another site its levels may differ.", "This Mg has its usual valence at a charge of +1, so at −1 the last electrons may be trapped on the host's atoms beside it, or lie in its own 3s shell. Only the nearest neighbours are listed, so longer bonds may be left out.", "The remaining notes are on the crystal's structure and ground state.", "The gap in r²SCAN is typically 20 to 30% too narrow, by our tests."], "caution": "Some of these results are doubtful; see the notes after them.", "values": {"host_band_gap_eV": 6.19, "stable_charges": [1, -1], "transition_levels": [{"charges": "+1/-1", "above_valence_band_eV": 5.64, "below_conduction_band_eV": 0.56}]}, "structure": {"cell": {"a": 7.754, "b": 7.307, "c": 6.038}, "sites": [["Li", "8e", 0.1612, 0, 0], ["Li", "8g", 0.1474, 0.2721, 0.25], ["Ge", "4c", 0, 0.6601, 0.25], ["O", "8f", 0, 0.2042, 0.5067], ["O", "8g", 0.1951, 0.5366, 0.25]], "relaxed_in": "r²SCAN", "starting_structure": "a measured one from the Crystallography Open Database"}, "ground_state": {"method": "r²SCAN", "program": "our DFT code", "energy_above_hull_meV_per_atom": 0, "magnetic_order": "none"}, "notes_on_the_results": {"notes": ["VASP then ran HSE06 on two of the defect's structures and on the perfect cell, with the atoms held. Those are the states that were stable in r²SCAN or might become so, and the hybrid hasn't tested any other charge. The valence-band top is the perfect cell's highest level, moved by r²SCAN's step from its k-point to the true top, and the gap of 6.2 eV is HSE06's by our DFT code.", "As the Fermi level rises through the gap, the defect's charge goes from +1 to −1. (+1/−1) lies 5.64 eV above the valence-band top and 0.56 eV below the conduction-band bottom. It takes more than one electron at once (negative U), and there the charge 0 lies 0.39 eV higher by a hydrogen-like estimate.", "Counting from the valence-band top, the study from r²SCAN's energies, in the same gap, has (+1/−1) at 5.58 eV.", "At a charge of +1, it has 4 O at 1.92 to 1.94 Å, where Li had 4 O at 1.90 to 1.95 Å. At a charge of −1, it has 4 O at 1.92 to 2.00 Å, where Li had 4 O at 1.90 to 1.95 Å, and lies 0.3 Å off the site.", "At a charge of −1 the extra electrons spread widely from each of the search's usual starting structures that settled in PBEsol, whose conduction band lies too low. So four distorted starting structures were relaxed again at a k-point where that band lies 0.61 eV higher. The lowest structure that kept those electrons localised was relaxed in r²SCAN at the usual k-point, and kept them there too.", "HSE06 often makes so wide a gap too narrow, by a few tenths of an eV or, in the widest, by over 2 eV, so levels may lie further from one edge or both than is given, and one just inside the true gap may be missed.", "The remaining notes are on the crystal's structure and ground state.", "Learned potentials relaxed some other structures of this formula and put them higher, and DFT didn't calculate them, so one may still be lower."], "on_the_method": {"known_error": "Twenty donors' levels were 0.13 eV from measured ones on average, but the eight deeper than 0.1 eV were 0.3 off and the worst 1.2."}}, "run_times": {"this_property": ["Our DFT code, r²SCAN single point (18 atoms, 60 k-points): 8 s on 4 vCPUs (Intel Xeon 6975P-C).", "Our DFT code, HSE06 single point (18 atoms, 32 k-points): 9 s on 16 vCPUs (AMD EPYC 9R45).", "Our DFT code, r²SCAN single point with band energies (18 atoms, 108 k-points, bands at 4 k-points): 9 s on 4 vCPUs (Intel Xeon 6975P-C).", "Our DFT code, r²SCAN DFPT Γ-point phonons, permittivity and Born charges with their ground state (18 atoms, 60 k-points, further k-points of its own for the field's response): 24 s on 16 vCPUs (AMD EPYC).", "pydefect, finite-size charge corrections, 14 runs: 2 to 3 s each on 4 vCPUs, summing to 32 s.", "Its runs, timed or not, include those on the perfect crystal, and the semilocal search for the defect's structures."]}}